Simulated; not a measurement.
{"formula": "AgIn", "space_group": "P-6m2", "property": "orbital make-up of the electronic states", "method": {"name": "r²SCAN, with Löwdin's projections of the states", "program": "our DFT code", "known_error": "In our tests on 61 crystals, our DFT code and VASP agreed within 0.05 eV on a centre and 1 point on a share nine times in ten, but another choice of orbitals often changes a share by 10 to 60% of itself, and typically moves a centre by 0.1 eV, or by 0.3 for an early metal's d and 0.7 for a metal's p."}, "notes": ["Our DFT code projects the states on free atoms' orbitals, made orthogonal by Löwdin's method, and our own script averages over energy, so counts and shares are approximate.", "A shell's centre is the mean energy of the middle 80% of its filled states, over all its element's atoms, and its marks are the means around their 10% and 90% points. Its count includes its share of the bonds, so a formally empty shell has one too.", "Energies are from the Fermi level, and states are counted down to −12 eV, or −17 for In 5s and In 5p. A shell may have gaps between its marks, so its centre is a mean and needn't be a level. Weight in a distant band can pull a mark far out, and the centre too.", "Densities of states are of both spins, and are converged to about 5%, except beside narrow peaks and in dips. Those at the Fermi level are averaged over about 0.1 eV, so beside a steep edge they take in its tail.", "The rest of the states lies in shells that aren't named, such as most elements' outer s, or in no orbital, as between the atoms. Most metals' empty p shells aren't projected on, so their neighbours' counts and shares take in part of that weight.", "These states are calculated without spin–orbit coupling, which would split In 5p."], "structure": {"cell": {"a": 3.21, "c": 4.607}, "sites": [["Ag", "1a", 0, 0, 0], ["In", "1d", "1/3", "2/3", 0.5]], "relaxed_in": "r²SCAN", "starting_structure": "a calculated one from the Alexandria database"}, "values": {"filled_shells": {"Ag 4d": {"electrons_per_atom": 9.8, "centre_eV": -5.3, "lower_mark_eV": -6.1, "upper_mark_eV": -4.3}, "In 5s": {"electrons_per_atom": 1.3, "centre_eV": -5.6, "lower_mark_eV": -9.1, "upper_mark_eV": -1.2}, "In 5p": {"electrons_per_atom": 2.2, "centre_eV": -3.74, "lower_mark_eV": -7.8, "upper_mark_eV": -0.7}}, "states_at_the_fermi_level_per_eV_per_atom": 0.27, "mean_states_per_eV_per_atom_in_ranges_from_the_fermi_level": {"−1.5 to 0 eV": 0.29, "−0.3 to 0 eV": 0.26, "0 to 0.3 eV": 0.29, "0 to 1.5 eV": 0.32}, "shares_at_the_fermi_level_percent": {"In 5p": 53, "In 5s": 22, "Ag 4d": 9, "the rest": 15}, "states_at_the_fermi_level_per_eV_per_atom_of_its_element": {"Ag 4d": 0.049, "In 5s": 0.12, "In 5p": 0.29}}, "ground_state": {"method": "r²SCAN", "program": "our DFT code", "energy_above_hull_meV_per_atom": 71, "magnetic_order": "none"}, "notes_on_the_results": {"notes": ["Within 1.5 eV of the Fermi level the density of states, per eV and atom and averaged over about 0.1 eV, is highest (0.39) at the upper end of that range. Within 1.5 eV of the Fermi level it is lowest (0.25) at −0.20 eV.", "The remaining notes are on the crystal's structure and ground state.", "Another structure of this formula, one from Alexandria in space group Pnma, lies 36 meV per atom below the crystal."]}, "run_times": {"this_property": ["Our DFT code, r²SCAN single point with density of states (2 atoms, 1,352 k-points, 8,064-point k-mesh for the density of states): 27 s on 4 vCPUs (Intel Xeon)."]}}